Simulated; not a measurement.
{"formula": "Ti2Ru3Ge", "space_group": "Cmmm", "property": "plasma frequency and Fermi velocity", "method": {"name": "r²SCAN", "program": "The DFT code and BoltzTraP2 26.3.1", "known_error": "In our tests on 28 metals, its plasma frequencies missed the measured ones by 13% in the median and were mostly too high, most of all in the magnets Fe and FeSn, at 1.7 and 2.6 times the measured."}, "notes": ["BoltzTraP2 interpolated the bands from 399 irreducible k-points. The sums over the Fermi surface are at 300 K, without spin–orbit coupling. The plasma frequency is Drude's, unscreened. All electrons are taken to have one mean free path λ, which isn't calculated. Correlations that make electrons heavier are left out."], "values": {"plasma_frequency_eV": 1.86, "rms_fermi_velocity_1e5_m_per_s": 4.06, "resistivity_times_mean_free_path_1e-16_ohm_m2": 61.5, "lowest_plasma_frequency_eV": 1.35, "highest_plasma_frequency_eV": 2.29, "resistivity_times_mean_free_path_along_best_axis_1e-16_ohm_m2": 44.5, "resistivity_times_mean_free_path_along_worst_axis_1e-16_ohm_m2": 110}, "structure": {"cell": {"a": 4.26, "b": 12.854, "c": 3.077}, "sites": [["Ti", "4i", 0, 0.336, 0], ["Ru", "2c", 0.5, 0, 0.5], ["Ru", "4j", 0, 0.1664, 0.5], ["Ge", "2a", 0, 0, 0]], "relaxed_in": "r²SCAN", "starting_structure": "a calculated one from the Alexandria database"}, "ground_state": {"method": "r²SCAN", "program": "dft", "energy_above_hull_meV_per_atom": 60, "magnetic_order": "none"}, "notes_on_the_results": {"notes": ["The plasma frequency is 2.29 eV along c, 1.83 along a and 1.35 along b, with a root mean square of 1.86. On their own k-mesh, these sums have 0.11 states per eV and atom at the Fermi level.", "The resistivity times λ is 44.5 × 10⁻¹⁶ Ω m² along c, 58.3 along a and 110 along b, with a harmonic mean of 61.5."]}, "run_times": {"this_property": ["r²SCAN single point with band energies, 2 runs (6 atoms, 486 k-points): 16 s (bands at 156 k-points) and 23 s (bands at 320 k-points) on 4 vCPUs (AMD EPYC).", "r²SCAN single point with band energies (6 atoms, 486 k-points, bands at 399 k-points): 8 s on 16 vCPUs (AMD EPYC).", "BoltzTraP2, band interpolation and Boltzmann transport, 2 runs (6 atoms, 4 bands): 4 s (156 irreducible k-points) and 4 s (399 irreducible k-points) on 4 vCPUs (AMD EPYC).", "Together these used 5.3 vCPU-minutes."]}}